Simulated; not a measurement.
{"formula": "SrCO3", "space_group": "Pmmn", "property": "spin–orbit splittings at the band edges", "method": {"name": "r²SCAN with spin–orbit coupling", "program": "dft", "known_error": "In our tests on 11 semiconductors with no atom heavier than tellurium, r²SCAN's split-off energies were typically 5% under the measured ones (in Carrier and Wei, arXiv:cond-mat/0403409), while its gaps are usually too narrow, and its spin splittings have had only one test against measurement (Sakano et al., arXiv:1205.3005)."}, "notes": ["The bands, and so the gap, were made self-consistent with spin–orbit coupling, with no atom moved.", "The crystal has an inversion, which with time reversal keeps every level twofold, so no band's spins are split.", "Coordinates of k are in the reciprocal axes of the conventional cell.", "The remaining notes are on the crystal's structure and ground state.", "The gap in r²SCAN is typically 20 to 30% too narrow, by our tests."], "structure": {"origin_choice": 2, "cell": {"a": 5.014, "b": 5.212, "c": 4.449}, "sites": [["Sr", "2a", 0.25, 0.25, 0.1191], ["C", "2b", 0.25, 0.75, 0.4941], ["O", "2b", 0.25, 0.75, 0.2034], ["O", "4e", 0.25, 0.5356, 0.6361]], "relaxed_in": "r²SCAN", "starting_structure": "a calculated one from the Open Quantum Materials Database"}, "values": {"r²SCAN_gap_without_the_coupling_eV": 5.32, "r²SCAN_gap_with_the_coupling_eV": 5.32, "valence_top_at": "zone-boundary point k = (0, 0, 0.5)", "conduction_bottom_at": "near k = (0.21, 0.29, 0)", "valence_spin_splitting_meV": 0, "valence_spin_splitting_coefficient_α_eV_Å": 0, "conduction_spin_splitting_meV": 0, "conduction_spin_splitting_coefficient_α_eV_Å": 0}, "ground_state": {"method": "r²SCAN", "program": "dft", "energy_above_hull_meV_per_atom": 91, "magnetic_order": "none"}, "notes_on_the_results": {"notes": ["Without the coupling, neither edge is a threefold level that lies clear of the other bands, so no split-off energy is given.", "The remaining notes are on the crystal's structure and ground state.", "The crystal lies 91 meV per atom above another structure of this formula, a measured one (COD 9008198) in space group Pnma."]}, "run_times": {"this_property": ["r²SCAN+SOC single point with band energies (10 atoms, 96 k-points, with a search for the band edges over many further k-points): 6 s on 16 vCPUs (AMD EPYC)."]}}